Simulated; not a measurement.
{"title": "The residual resistivity of RuAl (CsCl type) with Mo on sites of Al, 2.8 for each 100 of all its sites, which is 6% of its Al sites", "composition, at.%": {"Ru": 50.0, "Al": 47.2, "Mo": 2.8}, "the perfect crystal": "RuAl (CsCl type), Pm-3m (221)", "series": ["The residual resistivity of RuAl (CsCl type) with Mo on sites of Al", "The residual resistivity of RuAl (CsCl type) with defects, about 3 for each 100 of all the crystal's sites", "The residual resistivity of aluminides with Mo on sites of Al, about 3 for each 100 of all the crystal's sites"], "method": "The Kubo–Greenwood formula, summed by our own script on the levels and velocities of plane-wave PAW DFT in VASP 6.6.1, in r²SCAN, PBEsol and LDA, all on structures that PBEsol relaxed at 400 eV on 2×2×2 k-points. Each method has one self-consistent run on each cell, on 8 other inequivalent k-points, at 400 eV, with a Gaussian smearing of 0.1 eV and the PBE PAW datasets Al, Mo and Ru. The runs have no spin, and no moments were tried. A periodic cell conducts perfectly by itself, so each one's conductivity, as a mean over directions, was summed with an added scattering rate η of 0.1 to 0.5 eV (a Lorentzian's half width), and fitted to 1/(ρ + aη) + cη. The result is the cells' mean ρ, and the extrapolation is our own. The atoms are at rest, so it leaves out phonons, as well as grain boundaries, surfaces, spin–orbit coupling and localisation beyond the cell.", "structures found by": "Three supercells of different shapes each had 106 Ru and 106 Al sites. In each, 6 random Al atoms were replaced by Mo. Each cell was shaken and relaxed on the learned potential PET-MAD, and PBEsol then relaxed its atoms and its cell. The disorder is frozen in, and wasn't annealed. We didn't calculate whether the crystal would hold so much, or would hold it in this form, so a real film may instead have other defects, clusters or a second phase.", "our tests": "We compared about 680 of our results with about 3 defects for each 100 sites, in PBEsol, with the dilute limit by another method and program, which they needn't match exactly. In hosts with ample carriers, about 530 defects with no spin gave a median of 0.99 times that limit, with four fifths between 0.78 and 1.22 times, and all between 0.3 and 2.5. Another 70 weak scatterers, whose limit is under 5 µΩ·cm, gave 0.8 to 2.3 times, and 34 that were run with spin 0.2 to 1.9. In semimetals and other hosts with few carriers, 46 gave 0.1 to 3.3 times. That leaves out the cases that we call unresolved and ten whose guests lay in another place, and no larger amount was compared. The functionals share these errors, so their spread is no bound on them.", "lab check": "This method narrowly passed its lab check on crystals. r²SCAN (or PBEsol, for three with moments) was off by a factor of 1.32 on average, where our limit for passing is 1.35, against the measured residual resistivities of 21 crystals with 2 to 26% of vacancies or solutes. It gave 0.6 to 1.3 times the measured value, but 3.5 times for one nitride whose perfect crystal is unstable. It put in the right order all ten pairs that differ only in amount, and whose measured values differ by over 20%. None had interstitials or exchanged atoms, and none was of NiAl, TiN, Ru, Mo, Rh or Ir.", "results": {"r²SCAN": {"the residual resistivity, in µΩ·cm": 15.0, "the same from each cell alone, µΩ·cm": [14.5, 13.9, 16.4], "the same from η of 0.2 to 0.6 eV, µΩ·cm": 16.2, "the same for the perfect crystal, which should give zero, µΩ·cm": 0.2, "states at the Fermi level, per eV and atom": 0.71, "the perfect crystal's states there": 0.78}, "PBEsol": {"the residual resistivity, in µΩ·cm": 14.9, "the same from each cell alone, µΩ·cm": [14.1, 14.7, 15.9], "the same from η of 0.2 to 0.6 eV, µΩ·cm": 16.1, "the same for the perfect crystal, which should give zero, µΩ·cm": 0.2, "states at the Fermi level, per eV and atom": 0.75, "the perfect crystal's states there": 0.81}, "LDA": {"the residual resistivity, in µΩ·cm": 14.9, "the same from each cell alone, µΩ·cm": [14.1, 14.8, 16.0], "the same from η of 0.2 to 0.6 eV, µΩ·cm": 16.1, "the same for the perfect crystal, which should give zero, µΩ·cm": 0.2, "states at the Fermi level, per eV and atom": 0.75, "the perfect crystal's states there": 0.81}}, "the methods' range, as % of their mean": 1, "the resistivity over the number of defects for each 100 of all the sites, µΩ·cm": {"r²SCAN": 5.3, "PBEsol": 5.3, "LDA": 5.3}, "the relaxed cells, in PBEsol": {"density, g/cm³": 8.25, "the perfect crystal's density, g/cm³": 8.06, "swelling over the perfect crystal with as many sites, % by volume (unsure by 0.5 points or more)": 0.6, "the largest principal strain of any cell against the perfect crystal, at equal volumes, % (unsure by up to 2 points)": 0.1, "rms move of the atoms from their sites, Å": 0.02, "shortest and typical distance from an atom of the first element to the nearest of the second, Å": {"Mo–Mo": [3.11, 4.73], "Mo–Al": [2.9, 2.96], "Mo–Ru": [2.52, 2.56], "Al–Al": [2.92, 2.96], "Al–Ru": [2.55, 2.57], "Ru–Ru": [2.94, 2.97]}}, "the first cell": {"vectors, Å": [[-0.001, -11.928, 5.969], [2.982, -5.964, -11.939], [14.914, 2.984, 2.985]], "atoms, Å": [["Al", 4.45, -10.46, -7.48], ["Al", 4.47, -16.38, -4.48], ["Al", 4.46, -13.43, -4.48], ["Al", 4.47, -13.43, -1.49], ["Al", 4.45, -10.44, -4.47], ["Al", 4.46, -10.44, -1.47], ["Al", 4.46, -10.44, 1.49], ["Al", 4.46, -10.43, 4.48], ["Al", 4.46, -7.46, -4.47], ["Al", 4.47, -7.46, -1.46], ["Al", 4.46, -7.44, 1.48], ["Al", 4.46, -7.45, 4.46], ["Al", 4.46, -4.45, -7.48], ["Al", 4.47, -4.46, -4.47], ["Al", 4.46, -4.45, -1.46], ["Al", 4.49, -4.49, 1.48], ["Al", 7.47, -10.45, -7.48], ["Al", 4.47, -13.43, 1.48], ["Al", 4.48, -1.48, -1.46], ["Al", 4.46, -1.51, 1.49], ["Al", 7.46, -16.37, -4.49], ["Al", 7.43, -13.42, -4.48], ["Al", 7.44, -13.42, -1.48], ["Al", 7.46, -10.44, -1.46], ["Al", 7.46, -10.44, 1.47], ["Al", 7.46, -7.46, -7.47], ["Al", 7.46, -7.45, -1.47], ["Al", 7.46, -7.45, 1.47], ["Al", 7.48, -7.46, 4.45], ["Al", 10.45, -13.41, -4.48], ["Al", 7.46, -4.45, -7.47], ["Al", 7.46, -4.44, -4.46], ["Al", 7.46, -4.46, -1.49], ["Al", 7.46, -4.47, 1.49], ["Al", 7.47, -4.48, 4.45], ["Al", 7.44, -13.42, 1.5], ["Al", 7.46, -1.5, -1.49], ["Al", 7.46, -1.5, 1.5], ["Al", 10.45, -7.45, -7.48], ["Al", 7.46, -10.43, 7.45], ["Al", 10.46, -13.42, -1.47], ["Al", 10.47, -10.44, -4.48], ["Al", 10.46, -10.45, -1.47], ["Al", 10.45, -10.44, 1.47], ["Al", 10.45, -10.44, 4.48], ["Al", 10.45, -7.46, -4.47], ["Al", 10.46, -7.44, -1.48], ["Al", 10.45, -7.44, 1.47], ["Al", 10.45, -7.45, 4.48], ["Al", 13.44, -13.38, -4.48], ["Al", 10.45, -4.47, -4.47], ["Al", 10.46, -4.45, -1.48], ["Al", 10.44, -4.47, 1.48], ["Al", 10.43, -4.47, 4.48], ["Al", 10.46, -1.5, -4.48], ["Al", 10.46, -1.5, -1.49], ["Al", 10.47, -1.52, 1.48], ["Al", 13.43, -7.47, -7.46], ["Al", 10.46, 1.49, 1.49], ["Al", 13.44, -13.4, -1.49], ["Al", 13.41, -10.43, -4.48], ["Al", 13.42, -10.44, -1.49], ["Al", 13.4, -10.42, 1.48], ["Al", 13.41, -10.42, 4.48], ["Al", 13.43, -7.47, -4.46], ["Al", 13.43, -7.45, -1.5], ["Al", 13.42, -7.45, 1.49], ["Al", 13.42, -7.46, 4.48], ["Al", 13.42, -7.45, 7.46], ["Al", 13.45, -4.48, -7.46], ["Al", 13.43, -4.5, -4.48], ["Al", 13.43, -4.48, -1.5], ["Al", 13.42, -4.5, 1.51], ["Al", 13.42, -4.48, 4.47], ["Al", 16.41, -10.43, -4.48], ["Al", 13.44, -1.48, -4.47], ["Al", 13.41, -1.49, -1.5], ["Al", 13.41, -1.49, 1.51], ["Al", 13.4, -1.51, 4.45], ["Al", 13.4, 1.51, 1.52], ["Al", 16.39, -4.47, -7.47], ["Al", 16.38, -13.4, -1.5], ["Al", 16.41, -10.43, -1.49], ["Al", 16.4, -10.43, 1.48], ["Al", 1.48, -13.4, 1.5], ["Al", 16.39, -7.47, -4.47], ["Al", 16.4, -7.47, -1.48], ["Al", 1.49, -10.44, -1.49], ["Al", 1.49, -10.45, 1.5], ["Al", 1.49, -10.44, 4.48], ["Al", 16.39, -4.48, -4.48], ["Al", 16.4, -4.48, -1.48], ["Al", 1.49, -7.47, -1.49], ["Al", 1.48, -7.45, 1.49], ["Al", 4.45, -13.43, -7.48], ["Al", 16.39, -1.48, -4.48], ["Al", 1.48, -4.47, -1.47], ["Al", 1.48, -4.48, 1.48], ["Al", 1.49, -1.47, -1.47], ["Al", 4.47, -7.45, -10.47], ["Mo", 4.45, -7.46, -7.53], ["Mo", 7.48, -10.52, -4.46], ["Mo", 7.46, -10.44, 4.45], ["Mo", 7.45, -7.41, -4.43], ["Mo", 10.48, -4.45, -7.49], ["Mo", 1.46, -4.45, -4.44], ["Ru", 14.9, -2.97, 5.96], ["Ru", 17.89, -14.9, -2.97], ["Ru", 2.98, -14.91, -5.97], ["Ru", 2.97, -14.92, -2.98], ["Ru", 2.98, -11.92, -5.97], ["Ru", 2.99, -11.93, -2.98], ["Ru", 2.97, -11.94, 0.0], ["Ru", 2.99, -11.94, 2.99], ["Ru", 2.96, -8.96, -8.97], ["Ru", 2.99, -8.94, -5.98], ["Ru", 2.99, -8.94, -2.98], ["Ru", 2.97, -8.95, 0.01], ["Ru", 2.98, -8.95, 2.97], ["Ru", 2.97, -5.96, -8.96], ["Ru", 2.99, -5.96, -5.97], ["Ru", 2.99, -5.96, -2.98], ["Ru", 2.97, -5.96, -0.01], ["Ru", 2.97, -5.96, 2.98], ["Ru", 2.97, -2.99, -5.97], ["Ru", 2.98, -2.97, -2.97], ["Ru", 2.97, -2.98, 0.01], ["Ru", 2.99, 0.01, 0.02], ["Ru", 5.96, -14.89, -5.98], ["Ru", 5.97, -14.9, -2.99], ["Ru", 5.95, -11.92, -5.98], ["Ru", 5.95, -11.92, -2.98], ["Ru", 5.96, -11.93, 0.0], ["Ru", 5.96, -11.93, 2.99], ["Ru", 5.95, -8.95, -8.95], ["Ru", 5.97, -8.96, -5.97], ["Ru", 5.97, -8.95, -2.99], ["Ru", 5.96, -8.95, 0.0], ["Ru", 5.96, -8.94, 2.97], ["Ru", 5.97, -8.92, 5.96], ["Ru", 5.97, -5.96, -8.95], ["Ru", 5.96, -5.97, -5.97], ["Ru", 5.95, -5.96, -2.98], ["Ru", 5.97, -5.96, -0.01], ["Ru", 5.97, -5.98, 2.99], ["Ru", 5.96, -3.0, -5.97], ["Ru", 5.95, -2.97, -2.97], ["Ru", 5.97, -2.97, 0.01], ["Ru", 5.96, -2.98, 3.0], ["Ru", 5.97, 0.01, 0.01], ["Ru", 8.95, -14.89, -2.99], ["Ru", 8.96, -11.94, -5.98], ["Ru", 8.95, -11.94, -2.98], ["Ru", 8.95, -11.95, 0.0], ["Ru", 8.96, -11.93, 2.98], ["Ru", 8.94, -8.95, -5.96], ["Ru", 8.95, -8.95, -2.98], ["Ru", 8.96, -8.94, -0.01], ["Ru", 8.96, -8.95, 2.97], ["Ru", 8.96, -8.94, 5.97], ["Ru", 8.94, -5.96, -8.96], ["Ru", 8.94, -5.96, -5.97], ["Ru", 8.96, -5.96, -2.98], ["Ru", 8.95, -5.95, -0.01], ["Ru", 8.96, -5.97, 2.97], ["Ru", 8.95, -2.99, -5.97], ["Ru", 8.96, -2.97, -2.99], ["Ru", 8.95, -2.97, 0.0], ["Ru", 8.96, -2.98, 2.98], ["Ru", 8.96, 0.0, 0.01], ["Ru", 11.94, -14.91, -2.99], ["Ru", 11.93, -11.93, -5.98], ["Ru", 11.93, -11.94, -2.98], ["Ru", 11.94, -11.94, 0.0], ["Ru", 11.93, -11.92, 2.98], ["Ru", 11.92, -8.94, -5.98], ["Ru", 11.92, -8.95, -2.98], ["Ru", 11.93, -8.94, -0.01], ["Ru", 11.92, -8.94, 2.98], ["Ru", 11.92, -8.94, 5.97], ["Ru", 11.94, -5.97, -8.97], ["Ru", 11.93, -5.97, -5.98], ["Ru", 11.92, -5.96, -2.99], ["Ru", 11.94, -5.96, 0.0], ["Ru", 11.93, -5.97, 2.99], ["Ru", 11.94, -5.96, 5.96], ["Ru", 11.95, -2.98, -5.97], ["Ru", 11.95, -2.98, -3.0], ["Ru", 11.96, -2.99, 0.0], ["Ru", 11.93, -3.0, 2.99], ["Ru", 11.94, 0.0, 0.0], ["Ru", 11.92, 0.0, 2.98], ["Ru", 14.9, -14.9, -2.98], ["Ru", 14.91, -11.91, -2.99], ["Ru", 14.91, -11.92, 0.01], ["Ru", 14.91, -11.91, 2.98], ["Ru", 14.91, -8.95, -5.97], ["Ru", 14.91, -8.95, -2.98], ["Ru", 14.91, -8.95, 0.0], ["Ru", 14.91, -8.95, 2.98], ["Ru", 14.91, -8.95, 5.97], ["Ru", 14.91, -5.98, -5.97], ["Ru", 14.93, -5.96, -2.98], ["Ru", 14.91, -5.96, 0.0], ["Ru", 14.91, -5.97, 2.99], ["Ru", 14.91, -5.97, 5.96], ["Ru", 14.91, -2.98, -5.96], ["Ru", 14.92, -2.98, -2.98], ["Ru", 14.9, -2.98, 0.01], ["Ru", 14.91, -2.99, 2.97], ["Ru", 14.9, 0.01, 0.01], ["Ru", 14.9, 0.0, 2.98]]}, "run_times": ["relaxations with the learned potential PET-MAD, and not DFT, 4 runs (212 atoms): 29 to 33 s each on 4 vCPUs (AMD EPYC).", "PBEsol relaxation, in VASP, 4 runs (212 atoms): 563 to 1,432 s each on 32 vCPUs (AMD EPYC).", "r²SCAN single point with optical matrix elements, in VASP, 6 runs (212 atoms): 1,900 to 5,781 s each on 32 vCPUs (AMD EPYC, Intel Xeon).", "PBEsol single point with optical matrix elements, in VASP, 6 runs (212 atoms): 965 to 2,095 s each on 32 vCPUs (AMD EPYC, Intel Xeon).", "LDA single point with optical matrix elements, in VASP, 6 runs (212 atoms): 1,380 to 2,609 s each on 32 vCPUs (AMD EPYC)."]}